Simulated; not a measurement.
{"formula": "MoS2", "space_group": "R3m", "property": "band gap's change with temperature", "method": {"name": "the non-adiabatic theory of Allen, Heine and Cardona, with r²SCAN's electrons and harmonic phonons from displaced atoms in a supercell", "program": "VASP 6.6.1, with our DFT code for the Born charges, the electronic permittivity and the expansion's effect on the gap; UPET 0.3.1 for the learned potentials; phonopy 4.13.0 to test the phonons; and our own scripts for the force constants, the longest polar waves, Fröhlich's estimate and the expansion", "known_error": "In our tests on tetrahedral group IV, III–V and II–VI semiconductors, 12 slopes near 300 K were typically 12% off measurement, mostly too gentle, and 15 zero-point shifts 40% off (most against the values in Miglio et al., arXiv:2011.12765), mostly too large in size, but other crystals may err far more: in LiH the method missed nearly all of the gap's measured fall from 0 to 300 K."}, "notes": ["Each shift, and each change of the cell, is from the static crystal, whose atoms are at rest. A band edge's shift is positive upward in energy. The edges' wave vectors are the ground state's, and a real or warm crystal may order its valleys otherwise. Excitons, spin–orbit coupling and the phonons' anharmonicity are left out.", "The thermal expansion is by the quasi-harmonic approximation to first order, in the learned potential PET-OMAD, on a structure that the potential relaxed and DFT didn't. Its strains are put on the cell that is given, and DFT gives their effect on the gap.", "That expansion may be far off, as the learned potential that gives it has no dispersion, which layers, chains and molecules need.", "The phonons were calculated in one supercell, of 81 atoms and with one wave vector for its electrons, and interpolated to a mesh of 32×32×32, with a correction for longer polar waves.", "The vibrations are calculated without rVV10, in the cell that was relaxed with it.", "In our tests on layered HfS₂ and MoSe₂, the gap's fall from 0 to 300 K at a fixed lattice was a fifth and a half of the measured one (PMC9502516 and PMC8978178), and the expansion made both misses larger.", "Fröhlich's binding, αħω, is what the field of the polar phonons alone would give a carrier at its band edge, and is only for comparison. Its mass is the square of the mean of √m over directions and over the edge's bands, a polar phonon's energy from the edge.", "A band edge's k is in the reciprocal vectors of the cell that is given."], "caution": "Some of these results are doubtful; see the notes after them.", "structure": {"cell": {"a": 3.175, "c": 18.585}, "sites": [["Mo", "3a", 0, 0, 0], ["S", "3a", 0, 0, 0.2497], ["S", "3a", 0, 0, 0.417]], "relaxed_in": "r²SCAN+rVV10", "starting_structure": "a measured one from the Crystallography Open Database"}, "values": {"slope_at_300_K_meV_per_K": null, "zero_point_shift_meV": null, "shift_at_300_K_meV": null, "change_from_0_to_300_K_meV": null, "band_gap_at_300_K_in_r²SCAN+rVV10_eV": null, "by_vibrations_at_a_fixed_lattice": {"slope_at_300_K_meV_per_K": -0.19, "zero_point_shift_meV": -45, "shift_at_300_K_meV": -78}, "valence_edge_at_a_fixed_lattice": {"at": "the zone-boundary point k = (0, 0, 1.5)", "slope_at_300_K_meV_per_K": 0.0, "zero_point_shift_meV": 2, "shift_at_300_K_meV": 2}, "conduction_edge_at_a_fixed_lattice": {"at": "a point near k = (0.18, 0.18, 0)", "slope_at_300_K_meV_per_K": -0.19, "zero_point_shift_meV": -43, "shift_at_300_K_meV": -76}, "frohlich_coupling": {"hole": 0.009, "electron": 0.0086}, "frohlich_binding_meV": {"hole": 0.4, "electron": 0.4}, "frohlich_mass_m_e": {"hole": 0.74, "electron": 0.7}, "mean_electronic_permittivity": 11.9, "mean_static_permittivity": 11.9, "mean_polar_phonon_meV": 50, "mean_phonon_meV": 37, "rms_displacement_along_one_axis_pm": {"S": {"0 K": 4.4, "300 K": 7.5}, "Mo": {"0 K": 3.1, "300 K": 6.5}}}, "measured": ["Measured on MoS2 (2H, P63/mmc): electronic permittivity 6.25 (along c, infrared reflectivity).", "Measured on MoS2 (P63/mmc): electronic permittivity 15.2 (single crystal, in the basal plane, oscillator fit to polarized infrared reflectance).", "Measured on MoS2 (2H, P63/mmc): static permittivity 6.28 (along c, infrared reflectivity).", "Measured on MoS2 (2H, P63/mmc): static permittivity 15.4 (in the basal plane, infrared reflectivity)."], "ground_state": {"method": "r²SCAN+rVV10", "program": "our DFT code", "energy_above_hull_meV_per_atom": 0, "band_gap_eV": 1.02, "magnetic_order": "none"}, "notes_on_the_results": {"notes": ["The expansion changes the volume by +0.65% at 0 K and +1.40% at 300 K, by which temperature it has changed a by +0.21% and c by +0.96%.", "That would move the gap by +18 meV at 0 K and +45 meV at 300 K, with a slope of +0.124 meV/K.", "With that expansion the gap's shifts at 0 and 300 K would be −27 and −33 meV, with a slope of −0.066 meV/K. Those totals are too unsure to be among the values, and the shifts at a fixed lattice aren't those of a real crystal.", "Halving that mesh moves the shifts at 0 and 300 K by 1 and 1 meV, and the slope by 0.00 meV/K.", "In VASP's runs for the vibrations, the gap between the wave vectors of the ground state's edges is 1.06 eV before any shift.", "The modes that slide and bend the layers are therefore rough, and so is the slope, which they feed.", "The remaining notes are on the crystal's structure and ground state.", "At its size, the gap in r²SCAN+rVV10 is typically 20 to 40% too narrow, by our tests, and can be under half the real one."]}, "run_times": {"this_property": ["Our DFT code, r²SCAN single point (3 atoms, 338 k-points): 2 s on 4 vCPUs (AMD EPYC).", "Our DFT code, r²SCAN DFPT permittivity and Born charges with their ground state (3 atoms, 338 k-points, 2,704-point k-mesh for the field's response in a reduced basis): 88 s on 16 vCPUs (AMD EPYC).", "The learned potential PET-OMAD, relaxation, and quasi-harmonic phonons in supercells (3-atom unit cell): 31 s on 4 vCPUs (AMD EPYC).", "Our DFT code, r²SCAN+rVV10 single point, 4 runs (3 atoms, 722 k-points): 8 to 13 s each on 4 vCPUs (Intel Xeon), summing to 42 s.", "Our DFT code, r²SCAN+rVV10 single point with band energies, 7 runs (3 atoms): from 4 s (196 k-points, bands at 11 k-points) to 13 s (196 k-points, bands at 62 k-points) on 4 vCPUs (Intel Xeon), summing to 47 s."]}}